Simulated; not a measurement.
{"material": "amorphous Mg₀.₇Sc₀.₃O₁.₁₅ on monolayer WSe₂", "family": "amorphous insulators on monolayer channels", "design": {"channel": "WSe2", "host": "Mg", "guest": "Sc", "share": 0.3, "nitrogen": 0}, "what": "one periodic stack of amorphous Mg₀.₇Sc₀.₃O₁.₁₅ and monolayer WSe₂, with two interfaces", "formula": "Mg47Sc20W12H8O81Se24", "method": "A stack is periodic, with one perfect trigonal prismatic sheet of 12 formula units between the two faces of a film of the insulator. The film was melted and quenched alone by the learned potential PET-MAD, with every mass set to 25 u, and four hydrogens on each face, which extra anions balance (two H₂O in an oxide). Restraints kept it within 21 Å, the anions apart, and each hydrogen on an anion near its face. That potential, with D3's dispersion, laid the sheet on the film and set the stack's height. Then r²SCAN+rVV10 relaxed its atoms for up to about eight steps at Γ, and r²SCAN at one other k-point lined up the sheet and the film's middle by the potentials at their atoms. The insulator's edges are medians over 6 cells of the glass alone, which PET-MAD quenched and r²SCAN relaxed. They are from PBE0 with 1/ε∞ of exact exchange, in one snapshot of PET-MAD's zero-point and 300 K vibrations. The sheet is cut from the 2H crystal, as r²SCAN+rVV10 relaxes that. Its edges are the free sheet's in HSE06, each moved as spin–orbit coupling moves r²SCAN's. The code is our DFT code, but for the crystal, the spin–orbit shifts and the glass's ε∞, which are VASP's.", "check_against_measurements": {"summary": "This method failed its check, against 20 barriers for holes by photoemission on MoS₂ and WS₂ of one or more layers. A change of insulator was 1.31 eV off (root mean square), where 0.5 was allowed and predicting no change gives 1.28. The values were 1.0 eV off, and the worst, one each of TiO₂ and ZnO, 2.5 eV. Three changes of channel on silica were 0.95 eV off, against 0.57. Six conduction edges by internal photoemission were from 0.4 eV too low to 1.4 eV too high. These figures are from before hydrogen was tethered to the anions in the melt. The channel's gap, which the barrier for electrons subtracts, is unchecked, as are the density, the permittivity and the bonds.", "properties": {}}, "caveats": ["The barriers rest on the dipoles of the film's faces, which the potential and the assumed amount of hydrogen set, and the standard errors leave that out. The potential feels no long-range field, and nothing keeps a film unpolarised. So a stack's barriers are for the film's middle, between faces whose own can differ by 2 eV. An insulator that is grown on a sheet may meet it quite differently, and its screening of the sheet's gap isn't included.", "A stack has a gap if r²SCAN gives it over 0.3 eV at its one k-point. The others are averaged in, and the mean is unsound if they are the majority.", "By our own rule, a cell is partly crystallised if its cations' strongest Bragg peak is over half a perfect crystal's. Glassy ones have 0.15 to 0.4 of it, and some lie between.", "The hybrid's gaps of these glasses can miss those of real films by about 2 eV either way. Silica's is 9.9 eV against a measured 8.9 (Afanas'ev and Stesmans, 2000).", "The quick quench leaves defects in some films, such as molecules of water, or silicon with under four anions."], "this_stack": {"electron_barrier_ev": 2.101, "hole_barrier_ev": 1.944, "r2scan_gap_at_one_k_point_ev": 1.685}, "mean_of_all_stacks": {"electron_barrier_ev": 2.326, "hole_barrier_ev": 1.719, "percent_with_a_gap": 100.0}, "partly_crystallised": false, "strongest_bragg_peak_of_the_cations": 0.264, "closest_pair_across_without_hydrogen": {"atoms": "Se–O", "angstrom": 3.08}, "hydrogens_on_no_anion": 0, "oxygens_with_two_or_more_hydrogens": 0, "quench_ps": 15.6, "structure_from_learned_potential": {"lattice_angstrom": [[11.424, 0.0, 0.0], [-5.712, 9.894, 0.0], [0.0, 0.0, 25.981]], "sites_fractional": [["W", 0.1984, 0.6909, 0.0592], ["Se", 0.8643, 0.3575, 0.9949], ["Se", 0.8661, 0.359, 0.1233], ["W", 0.3649, 0.025, 0.0594], ["Se", 0.0318, 0.6915, 0.9952], ["Se", 0.0316, 0.6912, 0.1224], ["W", 0.2004, 0.1919, 0.0586], ["Se", 0.8661, 0.859, 0.9961], ["Se", 0.8658, 0.8582, 0.1239], ["W", 0.364, 0.5241, 0.0593], ["Se", 0.0317, 0.1911, 0.9952], ["Se", 0.035, 0.1945, 0.1215], ["W", 0.532, 0.8586, 0.0604], ["Se", 0.1987, 0.525, 0.9947], ["Se", 0.1979, 0.5246, 0.1232], ["W", 0.5318, 0.3578, 0.059], ["Se", 0.1985, 0.0242, 0.9949], ["Se", 0.1987, 0.0257, 0.1234], ["W", 0.6992, 0.6918, 0.0597], ["Se", 0.3658, 0.3588, 0.9948], ["Se", 0.3657, 0.3579, 0.1229], ["W", 0.8662, 0.0247, 0.06], ["Se", 0.5312, 0.6925, 0.9965], ["Se", 0.5313, 0.6906, 0.1237], ["W", 0.6989, 0.1923, 0.0598], ["Se", 0.3663, 0.8581, 0.9962], ["Se", 0.364, 0.8579, 0.1236], ["W", 0.8648, 0.5241, 0.059], ["Se", 0.532, 0.1905, 0.9953], ["Se", 0.5313, 0.1916, 0.1234], ["W", 0.0324, 0.8589, 0.0595], ["Se", 0.6984, 0.5249, 0.9955], ["Se", 0.6984, 0.5242, 0.1233], ["W", 0.0319, 0.3599, 0.0586], ["Se", 0.7004, 0.0251, 0.9971], ["Se", 0.6992, 0.0257, 0.1239], ["O", 0.7403, 0.3165, 0.6858], ["Mg", 0.8528, 0.9048, 0.3505], ["Mg", 0.5985, 0.7823, 0.423], ["Sc", 0.3306, 0.8438, 0.3863], ["Sc", 0.5371, 0.4877, 0.499], ["O", 0.2442, 0.6683, 0.5481], ["O", 0.324, 0.6257, 0.2865], ["O", 0.8412, 0.0357, 0.5144], ["Mg", 0.662, 0.8627, 0.669], ["O", 0.3759, 0.1869, 0.6006], ["Sc", 0.5869, 0.13, 0.3692], ["O", 0.0431, 0.4321, 0.7116], ["Mg", 0.115, 0.0104, 0.7586], ["O", 0.1929, 0.7999, 0.3348], ["O", 0.806, 0.1584, 0.7798], ["Sc", 0.3413, 0.4993, 0.3947], ["Mg", 0.3361, 0.3395, 0.5947], ["Mg", 0.6529, 0.9227, 0.542], ["Mg", 0.1694, 0.9717, 0.8436], ["O", 0.4121, 0.711, 0.8426], ["O", 0.342, 0.7978, 0.6461], ["Mg", 0.2281, 0.039, 0.5595], ["O", 0.0372, 0.6397, 0.2479], ["O", 0.0159, 0.4974, 0.6119], ["O", 0.8741, 0.6017, 0.7338], ["O", 0.4058, 0.7022, 0.3906], ["Mg", 0.7965, 0.4206, 0.3289], ["O", 0.9119, 0.6429, 0.8361], ["O", 0.6494, 0.1469, 0.4406], ["O", 0.942, 0.963, 0.6021], ["O", 0.1914, 0.7397, 0.4451], ["O", 0.5179, 0.8431, 0.4826], ["O", 0.8131, 0.5639, 0.4144], ["Mg", 0.4253, 0.1496, 0.7714], ["O", 0.0312, 0.3124, 0.5288], ["O", 0.4467, 0.4599, 0.3344], ["Mg", 0.1656, 0.7059, 0.6106], ["Sc", 0.1879, 0.3201, 0.4839], ["O", 0.1195, 0.9973, 0.685], ["Mg", 0.2902, 0.1534, 0.6703], ["Mg", 0.1516, 0.6254, 0.3012], ["O", 0.1002, 0.6965, 0.6848], ["O", 0.4451, 0.1226, 0.6932], ["O", 0.8331, 0.909, 0.7085], ["Mg", 0.653, 0.0202, 0.8168], ["Mg", 0.7688, 0.7002, 0.7154], ["O", 0.3587, 0.4213, 0.529], ["Mg", 0.5096, 0.4319, 0.7727], ["O", 0.6367, 0.9227, 0.2621], ["Mg", 0.0652, 0.494, 0.5398], ["O", 0.9985, 0.4995, 0.3493], ["Mg", 0.3921, 0.6901, 0.6015], ["O", 0.9078, 0.1869, 0.6301], ["Mg", 0.5818, 0.7983, 0.8787], ["Mg", 0.864, 0.2036, 0.4767], ["O", 0.5958, 0.7834, 0.5959], ["O", 0.2714, 0.896, 0.8751], ["O", 0.6092, 0.3608, 0.4984], ["O", 0.1077, 0.8357, 0.5828], ["Sc", 0.9073, 0.7982, 0.5682], ["O", 0.1698, 0.3764, 0.3514], ["Mg", 0.9351, 0.7139, 0.2797], ["O", 0.4226, 0.7823, 0.74], ["Sc", 0.559, 0.3171, 0.6582], ["O", 0.9568, 0.5685, 0.5087], ["O", 0.3631, 0.0514, 0.5064], ["Mg", 0.4195, 0.4978, 0.6883], ["Sc", 0.34, 0.8289, 0.8087], ["Sc", 0.2398, 0.6393, 0.7078], ["Mg", 0.5144, 0.0149, 0.4889], ["O", 0.5148, 0.4575, 0.625], ["O", 0.91, 0.0884, 0.2327], ["Mg", 0.0507, 0.7023, 0.7717], ["O", 0.9759, 0.8321, 0.4942], ["O", 0.3676, 0.049, 0.388], ["O", 0.0106, 0.1974, 0.4333], ["O", 0.3774, 0.4971, 0.7692], ["O", 0.8923, 0.363, 0.4342], ["O", 0.2699, 0.1507, 0.8031], ["Mg", 0.0362, 0.8162, 0.6601], ["O", 0.3094, 0.2913, 0.4239], ["O", 0.5169, 0.9392, 0.3483], ["O", 0.0511, 0.1591, 0.7436], ["Mg", 0.8684, 0.0065, 0.7777], ["O", 0.6989, 0.7255, 0.8957], ["O", 0.126, 0.3577, 0.8219], ["O", 0.7702, 0.5668, 0.3039], ["Sc", 0.9896, 0.5642, 0.4248], ["O", 0.9904, 0.8937, 0.3048], ["O", 0.9796, 0.9283, 0.814], ["O", 0.839, 0.6943, 0.6367], ["Mg", 0.6778, 0.2066, 0.7479], ["Mg", 0.795, 0.0956, 0.2865], ["O", 0.1978, 0.2948, 0.2395], ["O", 0.6037, 0.3245, 0.3675], ["Mg", 0.8045, 0.7663, 0.8327], ["O", 0.8029, 0.8587, 0.4257], ["Sc", 0.9259, 0.4981, 0.6802], ["O", 0.7211, 0.6292, 0.535], ["Sc", 0.9875, 0.071, 0.673], ["Mg", 0.2608, 0.5404, 0.8189], ["O", 0.5957, 0.9754, 0.8869], ["O", 0.1066, 0.0134, 0.4097], ["Mg", 0.2873, 0.1064, 0.4486], ["O", 0.7764, 0.2323, 0.3281], ["Mg", 0.2918, 0.4386, 0.2885], ["Sc", 0.995, 0.1422, 0.5678], ["O", 0.6361, 0.0216, 0.6713], ["O", 0.6202, 0.0819, 0.5556], ["Mg", 0.7031, 0.3522, 0.4371], ["Mg", 0.0682, 0.1181, 0.2737], ["Sc", 0.4508, 0.9465, 0.6965], ["O", 0.9404, 0.108, 0.3347], ["O", 0.5664, 0.5888, 0.4335], ["O", 0.5068, 0.0297, 0.7793], ["O", 0.4087, 0.3238, 0.7101], ["O", 0.5912, 0.6739, 0.6927], ["O", 0.2318, 0.4979, 0.4551], ["O", 0.1369, 0.124, 0.5173], ["Sc", 0.6449, 0.5666, 0.3556], ["O", 0.184, 0.6444, 0.7846], ["Mg", 0.9935, 0.298, 0.7687], ["Mg", 0.3232, 0.6868, 0.4785], ["Mg", 0.6446, 0.6427, 0.6148], ["Mg", 0.7743, 0.4773, 0.5456], ["O", 0.6704, 0.6147, 0.7854], ["O", 0.2882, 0.5323, 0.6513], ["Mg", 0.1292, 0.1891, 0.3775], ["O", 0.6578, 0.751, 0.3415], ["O", 0.1984, 0.8912, 0.7788], ["O", 0.2306, 0.1534, 0.3205], ["O", 0.1575, 0.2371, 0.6283], ["Sc", 0.9676, 0.3052, 0.3698], ["O", 0.6922, 0.869, 0.8114], ["Mg", 0.5215, 0.2018, 0.5501], ["Mg", 0.7627, 0.5071, 0.793], ["Sc", 0.968, 0.9988, 0.4637], ["O", 0.6067, 0.3263, 0.7818], ["Mg", 0.2231, 0.2894, 0.7843], ["Mg", 0.407, 0.2747, 0.357], ["Sc", 0.7289, 0.1816, 0.6235], ["Mg", 0.1104, 0.7649, 0.5087], ["Mg", 0.0917, 0.3766, 0.6445], ["Sc", 0.5036, 0.7738, 0.313], ["Mg", 0.8044, 0.6996, 0.4592], ["Sc", 0.1676, 0.9656, 0.3448], ["Mg", 0.5353, 0.7019, 0.7726], ["O", 0.6753, 0.3267, 0.5949], ["H", 0.0488, 0.6388, 0.2113], ["H", 0.1756, 0.3124, 0.2059], ["H", 0.6748, 0.9023, 0.2327], ["H", 0.9193, 0.118, 0.1977], ["H", 0.6849, 0.6567, 0.92], ["H", 0.298, 0.8899, 0.9096], ["H", 0.5604, 0.0151, 0.9098], ["H", 0.9443, 0.6338, 0.869]]}, "structure_after_r2scan": {"lattice_angstrom": [[11.424, 0.0, 0.0], [-5.712, 9.894, 0.0], [0.0, 0.0, 25.981]], "sites_fractional": [["W", 0.2203, 0.7375, 0.0617], ["Se", 0.8857, 0.4041, 0.997], ["Se", 0.8875, 0.4048, 0.1262], ["W", 0.3859, 0.0711, 0.0621], ["Se", 0.0532, 0.7376, 0.9973], ["Se", 0.0536, 0.739, 0.1253], ["W", 0.2209, 0.2385, 0.0612], ["Se", 0.8859, 0.9044, 0.997], ["Se", 0.8866, 0.9033, 0.1257], ["W", 0.3856, 0.5706, 0.0619], ["Se", 0.053, 0.2377, 0.9969], ["Se", 0.0545, 0.2398, 0.1243], ["W", 0.5539, 0.9058, 0.0624], ["Se", 0.2205, 0.5717, 0.9969], ["Se", 0.2192, 0.5707, 0.1262], ["W", 0.5523, 0.404, 0.0621], ["Se", 0.2204, 0.0714, 0.997], ["Se", 0.2191, 0.0718, 0.126], ["W", 0.72, 0.7377, 0.0616], ["Se", 0.3874, 0.4055, 0.9971], ["Se", 0.3858, 0.4042, 0.1263], ["W", 0.8864, 0.0709, 0.0617], ["Se", 0.5523, 0.7389, 0.9983], ["Se", 0.5532, 0.7375, 0.1262], ["W", 0.7204, 0.2384, 0.0621], ["Se", 0.3877, 0.9051, 0.9983], ["Se", 0.386, 0.9043, 0.1265], ["W", 0.8867, 0.5705, 0.0618], ["Se", 0.5531, 0.2375, 0.9978], ["Se", 0.5528, 0.2377, 0.1264], ["W", 0.0533, 0.9054, 0.0612], ["Se", 0.7196, 0.5696, 0.9984], ["Se", 0.72, 0.571, 0.1262], ["W", 0.0533, 0.4057, 0.061], ["Se", 0.7208, 0.0722, 0.9979], ["Se", 0.7202, 0.0721, 0.1265], ["O", 0.7358, 0.3062, 0.6853], ["Mg", 0.8498, 0.8948, 0.3491], ["Mg", 0.5946, 0.7722, 0.4215], ["Sc", 0.3218, 0.8299, 0.3838], ["Sc", 0.5334, 0.4768, 0.4976], ["O", 0.239, 0.659, 0.5476], ["O", 0.3208, 0.6131, 0.2849], ["O", 0.8385, 0.0251, 0.5136], ["Mg", 0.6591, 0.8539, 0.6678], ["O", 0.3726, 0.1759, 0.6007], ["Sc", 0.5796, 0.1174, 0.3671], ["O", 0.0391, 0.4221, 0.7116], ["Mg", 0.1098, 0.0022, 0.7584], ["O", 0.1766, 0.7824, 0.3336], ["O", 0.8003, 0.1489, 0.7801], ["Sc", 0.3397, 0.4917, 0.3938], ["Mg", 0.3327, 0.3285, 0.5941], ["Mg", 0.65, 0.9126, 0.5408], ["Mg", 0.1634, 0.961, 0.8431], ["O", 0.405, 0.7029, 0.8442], ["O", 0.3377, 0.7879, 0.646], ["Mg", 0.2249, 0.0287, 0.5589], ["O", 0.0322, 0.6178, 0.2475], ["O", 0.0104, 0.4871, 0.6116], ["O", 0.8684, 0.5918, 0.7329], ["O", 0.4026, 0.6941, 0.3882], ["Mg", 0.7907, 0.4076, 0.3275], ["O", 0.9068, 0.6339, 0.8356], ["O", 0.6405, 0.1333, 0.4382], ["O", 0.938, 0.9532, 0.6019], ["O", 0.1862, 0.7271, 0.4436], ["O", 0.5139, 0.832, 0.4813], ["O", 0.8072, 0.5529, 0.4141], ["Mg", 0.4207, 0.1392, 0.7724], ["O", 0.0288, 0.303, 0.5279], ["O", 0.4446, 0.4508, 0.3332], ["Mg", 0.1612, 0.6967, 0.6106], ["Sc", 0.1851, 0.31, 0.483], ["O", 0.1155, 0.9877, 0.6848], ["Mg", 0.2876, 0.1419, 0.6705], ["Mg", 0.1475, 0.6069, 0.3011], ["O", 0.0949, 0.686, 0.6847], ["O", 0.4441, 0.1138, 0.6941], ["O", 0.8293, 0.8997, 0.7081], ["Mg", 0.6489, 0.0123, 0.8183], ["Mg", 0.7635, 0.6905, 0.7146], ["O", 0.3557, 0.4084, 0.528], ["Mg", 0.5034, 0.4215, 0.7727], ["O", 0.6338, 0.9121, 0.2595], ["Mg", 0.0609, 0.484, 0.54], ["O", 0.9914, 0.4868, 0.3487], ["Mg", 0.3877, 0.6812, 0.6011], ["O", 0.9032, 0.1762, 0.6294], ["Mg", 0.5778, 0.7896, 0.8777], ["Mg", 0.8635, 0.1947, 0.4767], ["O", 0.5914, 0.7733, 0.595], ["O", 0.2668, 0.8883, 0.8758], ["O", 0.6048, 0.3498, 0.4973], ["O", 0.1024, 0.8252, 0.5824], ["Sc", 0.9029, 0.7887, 0.5675], ["O", 0.166, 0.368, 0.351], ["Mg", 0.9501, 0.7036, 0.2865], ["O", 0.4154, 0.7719, 0.7406], ["Sc", 0.5551, 0.3072, 0.6575], ["O", 0.9522, 0.5566, 0.5075], ["O", 0.359, 0.0412, 0.5055], ["Mg", 0.4149, 0.488, 0.6875], ["Sc", 0.3331, 0.8183, 0.8082], ["Sc", 0.2342, 0.6276, 0.7077], ["Mg", 0.5105, 0.0043, 0.4879], ["O", 0.5111, 0.4472, 0.6246], ["O", 0.9119, 0.0901, 0.2307], ["Mg", 0.0462, 0.6933, 0.7705], ["O", 0.972, 0.8216, 0.4935], ["O", 0.3598, 0.0343, 0.3866], ["O", 0.0075, 0.1874, 0.4323], ["O", 0.3717, 0.4883, 0.7691], ["O", 0.8868, 0.3502, 0.4334], ["O", 0.2651, 0.1415, 0.8034], ["Mg", 0.0304, 0.8063, 0.6597], ["O", 0.3062, 0.2813, 0.4228], ["O", 0.506, 0.9274, 0.3442], ["O", 0.0458, 0.1496, 0.7436], ["Mg", 0.863, 0.9974, 0.7771], ["O", 0.6979, 0.7222, 0.8968], ["O", 0.1198, 0.348, 0.8229], ["O", 0.7738, 0.561, 0.305], ["Sc", 0.9837, 0.5526, 0.4243], ["O", 0.9897, 0.8864, 0.3036], ["O", 0.9747, 0.919, 0.8141], ["O", 0.8336, 0.6846, 0.6358], ["Mg", 0.6712, 0.1954, 0.7472], ["Mg", 0.7906, 0.0849, 0.2847], ["O", 0.1896, 0.2829, 0.2391], ["O", 0.5987, 0.3129, 0.3659], ["Mg", 0.7995, 0.7573, 0.8322], ["O", 0.7993, 0.8478, 0.4243], ["Sc", 0.9208, 0.4868, 0.6798], ["O", 0.7167, 0.6189, 0.5338], ["Sc", 0.9835, 0.0623, 0.6724], ["Mg", 0.2554, 0.5311, 0.8192], ["O", 0.5994, 0.9691, 0.8903], ["O", 0.1027, 0.0048, 0.4083], ["Mg", 0.2822, 0.0956, 0.448], ["O", 0.7704, 0.2196, 0.3267], ["Mg", 0.2882, 0.4256, 0.288], ["Sc", 0.993, 0.1327, 0.5673], ["O", 0.6308, 0.011, 0.6712], ["O", 0.6183, 0.0727, 0.5544], ["Mg", 0.6973, 0.3389, 0.4358], ["Mg", 0.0627, 0.1047, 0.2736], ["Sc", 0.4454, 0.9357, 0.6967], ["O", 0.9365, 0.0984, 0.3333], ["O", 0.561, 0.5782, 0.4319], ["O", 0.501, 0.0184, 0.7809], ["O", 0.4051, 0.3145, 0.7095], ["O", 0.5859, 0.6649, 0.6923], ["O", 0.2323, 0.4894, 0.4544], ["O", 0.1335, 0.1135, 0.5163], ["Sc", 0.6433, 0.5588, 0.3548], ["O", 0.1774, 0.6334, 0.7845], ["Mg", 0.9876, 0.2895, 0.7693], ["Mg", 0.3186, 0.6771, 0.4782], ["Mg", 0.6397, 0.6322, 0.6139], ["Mg", 0.7697, 0.4671, 0.5447], ["O", 0.6649, 0.6046, 0.7854], ["O", 0.2835, 0.5227, 0.6509], ["Mg", 0.1271, 0.1814, 0.3766], ["O", 0.6539, 0.7426, 0.3404], ["O", 0.1947, 0.8822, 0.7783], ["O", 0.2292, 0.1465, 0.3194], ["O", 0.1529, 0.2265, 0.6272], ["Sc", 0.962, 0.2932, 0.3691], ["O", 0.6867, 0.8599, 0.811], ["Mg", 0.5179, 0.1918, 0.5493], ["Mg", 0.7584, 0.498, 0.7924], ["Sc", 0.9641, 0.9887, 0.4628], ["O", 0.6017, 0.3166, 0.782], ["Mg", 0.2157, 0.2788, 0.785], ["Mg", 0.4042, 0.267, 0.3563], ["Sc", 0.7246, 0.1714, 0.6232], ["Mg", 0.1056, 0.7533, 0.5079], ["Mg", 0.087, 0.3664, 0.6441], ["Sc", 0.4991, 0.7631, 0.311], ["Mg", 0.8003, 0.6897, 0.4586], ["Sc", 0.1666, 0.9595, 0.344], ["Mg", 0.5307, 0.6929, 0.7713], ["O", 0.6714, 0.3164, 0.5942], ["H", 0.049, 0.6242, 0.2113], ["H", 0.1349, 0.2952, 0.214], ["H", 0.6671, 0.8842, 0.2307], ["H", 0.8862, 0.0633, 0.1958], ["H", 0.6817, 0.6479, 0.9184], ["H", 0.2871, 0.8764, 0.9106], ["H", 0.5313, 0.9848, 0.9048], ["H", 0.9415, 0.6247, 0.8681]]}, "definitions": "The barrier for holes is the channel's valence edge less the insulator's, and that for electrons is the insulator's conduction edge less the channel's. By our own rule, the glass's valence edge passes over one filled level for every 20 anions, which in oxides usually puts it 0.2 to 0.7 eV under the highest, and with nitrogen can put it further. Its conduction edge passes over up to as many empty levels that are spread over fewer than ten atoms.", "run_times": ["r²SCAN and HSE06 on the channel in our DFT code, 2 runs (3 to 12 atoms): 24 to 45 s each on 16 vCPUs (AMD EPYC, Intel Xeon).", "melt, quench and vibrations of the glass with PET-MAD, 6 runs (129 atoms): 1,053 to 1,224 s each on 4 vCPUs (Intel Xeon).", "r²SCAN relaxation of the glass in our DFT code, 6 runs (129 atoms): 95 to 346 s each on 16 vCPUs (AMD EPYC, Intel Xeon).", "levels of the glass in our DFT code, once with HSE06 and twice with dielectric-dependent PBE0, 6 runs (129 atoms): 349 to 527 s each on 16 vCPUs (AMD EPYC).", "melt and quench of the film with PET-MAD, 16 runs (156 atoms): 1,357 to 3,594 s each on 4 vCPUs (AMD EPYC, Intel Xeon).", "relaxation of the sheet on the film with PET-MAD and D3, 16 runs (192 atoms): 542 to 952 s each on 4 vCPUs (AMD EPYC).", "r²SCAN+rVV10 relaxation of the stack in our DFT code, 16 runs (192 atoms): 79 to 324 s each on 16 vCPUs (AMD EPYC, Intel Xeon)."]}